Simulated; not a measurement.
{"formula": "CuInSe2", "space_group": "I-42d", "property": "relaxed structure and ground state", "method": {"name": "optB86b-vdW", "program": "VASP 6.6.1", "in_general": "The crystal is relaxed with density functional theory in VASP, a plane-wave PAW code, using optB86b-vdW, a nonlocal van der Waals functional, with spin. DFT starts from a learned potential's guess (PET-MAD or PET-OMat) where that lies near the starting structure, and from the starting structure too where the guess goes far. A few collinear magnetic orders are tried wherever a moment survives, and the relaxation keeps the starting symmetry unless such an order lowers it. All this is at 0 K, for perfectly ordered crystals, without zero-point energy, spin–orbit coupling or a Hubbard U. VASP gives the energies, forces and stresses, and our own optimiser moves the atoms and the cell, with the stress corrected for the finite cutoff."}, "structure": {"cell": {"a": 5.824, "c": 11.726}, "sites": [["Cu", "4a", 0, 0, 0], ["In", "4b", 0, 0, 0.5], ["Se", "8d", 0.2176, 0.25, 0.125]], "relaxed_in": "optB86b-vdW", "starting_structure": "a measured one from the Crystallography Open Database", "before_relaxation": {"space_group": "I-42d", "cell": {"a": 5.784, "c": 11.621}, "sites": [["Cu", "4a", 0, 0, 0], ["In", "4b", 0, 0, 0.5], ["Se", "8d", 0.2274, 0.25, 0.125]]}}, "values": {"volume_Å3_per_atom": 24.86, "density_g_per_cm3": 5.62, "formation_energy_eV_per_atom": -0.4, "band_gap_eV": 0.0, "magnetic_order": "none"}, "measured": ["Measured at 293 K: a = 5.784 Å and c = 11.621 Å (Souilah et al., Journal of Solid State Chemistry, 2010; COD 1563481). The relaxed volume is 2.3% larger. In the measured cell, the relaxed fractional coordinates put every atom within 0.06 Å of its measured place."], "notes_on_the_results": {"notes": ["Relaxed CuInSe₂: space group I-42d, 8 atoms in the primitive cell, 24.86 Å³ per atom, 5.62 g/cm³", "Neighbours: Cu has 4 Se at 2.42 Å [CuSe₄ tetrahedron]. In has 4 Se at 2.64 Å [InSe₄ tetrahedron]. Se has 2 Cu at 2.42 Å and 2 In at 2.64 Å.", "Formation energy: −0.400 eV per atom, from fcc Cu (space group Fm-3m), tetragonal In (space group I4/mmm) and trigonal Se (space group P3_121).", "Magnetism: no moments. No lower state came from starting with parallel spins.", "Band gap (optB86b-vdW): none, or under 0.05 eV, as the valence and conduction bands touch or nearly do. They are at most 0.01 eV apart, and the search goes no further. The density of states at the Fermi level, averaged over about 0.1 eV, is under 0.02 per eV per atom."]}, "run_times": {"this_calculation": ["VASP, optB86b-vdW single point, 4 runs (8 atoms): from 40 s (32 k-points, spin-polarised, light settings) to 78 s (245 k-points) on 16 vCPUs, summing to 4.1 min.", "The learned potential PET-OMat, finite-difference Hessian to precondition DFT's relaxation (8 atoms): 17 s on 4 vCPUs (AMD EPYC).", "VASP, optB86b-vdW relaxation (8 atoms, 5×5×5 k-mesh, 3 steps): 3.1 min on 16 vCPUs (AMD EPYC).", "VASP, optB86b-vdW single point with band energies (8 atoms, 245 k-points, bands at 256 k-points): 3.6 min on 16 vCPUs (Intel Xeon).", "Together these used 2.9 vCPU-hours."]}}